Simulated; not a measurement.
{"formula": "Cu2InSn", "space_group": "Amm2", "property": "orbital make-up of the electronic states", "method": {"name": "r²SCAN, with Löwdin's projections of the states", "program": "our DFT code", "known_error": "In our tests on 61 crystals, our DFT code and VASP agreed within 0.05 eV on a centre and 1 point on a share nine times in ten, but another choice of orbitals often changes a share by 10 to 60% of itself, and typically moves a centre by 0.1 eV, or by 0.3 for an early metal's d and 0.7 for a metal's p."}, "notes": ["Our DFT code projects the states on free atoms' orbitals, made orthogonal by Löwdin's method, and our own script averages over energy, so counts and shares are approximate.", "A shell's centre is the mean energy of the middle 80% of its filled states, over all its element's atoms, and its marks are the means around their 10% and 90% points. Its count includes its share of the bonds, so a formally empty shell has one too.", "Energies are from the Fermi level, and states are counted down to −12 eV, or −17 for In 5s, In 5p, Sn 5s and Sn 5p. A shell may have gaps between its marks, so its centre is a mean and needn't be a level. Weight in a distant band can pull a mark far out, and the centre too.", "Densities of states are of both spins, and are converged to about 5%, except beside narrow peaks and in dips. Those at the Fermi level are averaged over about 0.1 eV, so beside a steep edge they take in its tail.", "The rest of the states lies in shells that aren't named, such as most elements' outer s, or in no orbital, as between the atoms. Most metals' empty p shells aren't projected on, so their neighbours' counts and shares take in part of that weight.", "These states are calculated without spin–orbit coupling, which would split In 5p and Sn 5p.", "The remaining notes are on the crystal's structure and ground state.", "r²SCAN puts grey tin, the reference for Sn, about 0.1 eV per atom too far below white tin, the metal (against the real difference in Mehl et al., arXiv:2010.07168). So a metal's formation energy can be about 0.1 eV too high for each Sn atom, as our fit to measured intermetallics also finds, with a wide scatter. That changes its energy above the hull only where elemental Sn is a competing phase."], "values": {"filled_shells": {"Cu 3d": {"electrons_per_atom": 9.7, "centre_eV": -3.45, "lower_mark_eV": -4.4, "upper_mark_eV": -2.5}, "In 5s": {"electrons_per_atom": 1.4, "centre_eV": -5.26, "lower_mark_eV": -8.8, "upper_mark_eV": -1.1}, "In 5p": {"electrons_per_atom": 2.2, "centre_eV": -3.79, "lower_mark_eV": -8.7, "upper_mark_eV": -0.7}, "Sn 5s": {"electrons_per_atom": 1.6, "centre_eV": -7.03, "lower_mark_eV": -10.0, "upper_mark_eV": -1.6}, "Sn 5p": {"electrons_per_atom": 2.7, "centre_eV": -3.56, "lower_mark_eV": -7.4, "upper_mark_eV": -0.7}}, "states_at_the_fermi_level_per_eV_per_atom": 0.3, "mean_states_per_eV_per_atom_in_ranges_from_the_fermi_level": {"−1.5 to 0 eV": 0.37, "−0.3 to 0 eV": 0.31, "0 to 0.3 eV": 0.29, "0 to 1.5 eV": 0.31}, "shares_at_the_fermi_level_percent": {"Sn 5p": 33, "In 5p": 24, "Cu 3d": 13, "In 5s": 9, "Sn 5s": 7, "the rest": 15}, "states_at_the_fermi_level_per_eV_per_atom_of_its_element": {"Cu 3d": 0.079, "In 5s": 0.1, "In 5p": 0.28, "Sn 5s": 0.079, "Sn 5p": 0.39}}, "structure": {"cell": {"a": 4.095, "b": 3.614, "c": 9.61}, "sites": [["Cu", "2a", 0, 0, 0], ["Cu", "2b", 0.5, 0, 0.1512], ["In", "2a", 0, 0, 0.7203], ["Sn", "2b", 0.5, 0, 0.4319]], "relaxed_in": "r²SCAN", "starting_structure": "a calculated one from the Alexandria database"}, "ground_state": {"method": "r²SCAN", "program": "our DFT code", "energy_above_hull_meV_per_atom": 79, "magnetic_order": "none"}, "notes_on_the_results": {"notes": ["Within 1.5 eV of the Fermi level the density of states, per eV and atom and averaged over about 0.1 eV, is highest (0.44) at the lower end of that range. Within 1.5 eV of the Fermi level it is lowest (0.28) at +0.45 eV.", "The remaining notes are on the crystal's structure and ground state.", "Another structure of this formula, one from Alexandria in space group Pmmn, lies 51 meV per atom below the crystal."]}, "run_times": {"this_property": ["Our DFT code, r²SCAN single point with density of states (4 atoms, 1,089 k-points, 5,776-point k-mesh for the density of states): 20 s on 16 vCPUs (AMD EPYC)."]}}